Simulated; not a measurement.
{"formula": "LaNiAs2", "space_group": "P4/nmm", "property": "relaxed structure and formation energy", "method": {"name": "r²SCAN", "program": "dft", "known_error": "On compounds other than oxides and halides in our tests, it missed measured formation enthalpies by 0.06 eV per atom and volumes by 1.6% on average. Its competing phases and elements may have used any of our builds. Put on one zero, their energies agreed within 0.13 meV per atom in nine of ten, but about one magnetic run in fifty ended in another state."}, "notes": ["A learned potential took the relaxation's first steps, and DFT finished it. No distortion of lower symmetry was looked for, except any that an order of spins or orbitals brings, so the crystal may be unstable against one.", "The hull is built from a list of measured and predicted phases of these elements, in the same method. Most of those were relaxed by a learned potential and then loosely by DFT, which in a few left the potential's cell as it was.", "In our tests the cohesive energies of 22 transition metals missed by 0.4 eV per atom on average, and a compound carries its elements' errors in proportion.", "The states at the Fermi level are averaged over about 0.1 eV.", "A label such as As1 counts that element's sites, in the structure's order.", "The formation energy is relative to double hcp La, ferromagnetic fcc Ni and black As (not its usual form)."], "caution": "Some of these results are doubtful; see the notes after them.", "structure": {"origin_choice": 2, "cell": {"a": 4.015, "c": 10.151}, "sites": [["La", "2c", 0.25, 0.25, 0.2591], ["Ni", "2a", 0.75, 0.25, 0], ["As", "2b", 0.75, 0.25, 0.5], ["As", "2c", 0.25, 0.25, 0.877]], "relaxed_in": "r²SCAN", "before_relaxation": {"source": "a calculated one from the Alexandria database", "space_group": "P4/nmm", "origin_choice": 2, "cell": {"a": 4.042, "c": 10.111}, "sites": [["La", "2c", 0.25, 0.25, 0.259], ["Ni", "2a", 0.75, 0.25, 0], ["As", "2b", 0.75, 0.25, 0.5], ["As", "2c", 0.25, 0.25, 0.8739]]}}, "values": {"formation_energy_eV_per_atom": -0.998, "energy_above_hull_meV_per_atom": 71, "cohesive_energy_eV_per_atom": 4.58, "band_gap_eV": 0.0, "states_at_fermi_level_per_eV_per_atom": 0.83, "unenhanced_sommerfeld_coefficient_mJ_per_K2_per_mol_of_atoms": 1.95, "density_g_per_cm3": 7.05, "volume_Å3_per_atom": 20.46, "magnetic_order": "none", "dimensions_of_bonding": 3, "is_polar": false, "nearest_neighbours_Å": {"Ni–As": 2.36, "As–As": 2.84, "La–As": 3.16}, "neighbours": {"La": "8 As at 3.16 Å, 4 Ni at 3.31 Å and 4 La at 4.02 Å [1 more As at 3.88 Å]", "Ni": "4 As at 2.36 Å, 4 Ni at 2.84 Å and 4 La at 3.31 Å [NiAs₄ tetrahedron, angles 106 to 116°]", "As1": "4 As at 2.84 Å and 4 La at 3.16 Å", "As2": "4 Ni at 2.36 Å and 4 La at 3.16 Å"}, "lowest_mixture_of_other_formulas": [{"formula": "LaAs", "space_group": "Fm-3m", "share_of_atoms": 0.5, "formation_energy_eV_per_atom": -1.838, "structure_is_from": "the Materials Project"}, {"formula": "Ni11As8", "space_group": "P4_12_12", "share_of_atoms": 0.339, "formation_energy_eV_per_atom": -0.309, "structure_is_from": "the Materials Project"}, {"formula": "NiAs2", "space_group": "Pnnm", "share_of_atoms": 0.161, "formation_energy_eV_per_atom": -0.28, "structure_is_from": "the Materials Project"}], "energy_above_that_mixture_meV_per_atom": 71}, "notes_on_the_results": {"notes": ["Through its 8 As, La shares faces with 4 La, edges with 4 La and 4 Ni, and corners with 4 La and 8 Ni. Through its 4 As, Ni shares edges with 4 La and 4 Ni, and corners with 8 La and 4 Ni (Ni–As–Ni 116°).", "Another structure of this formula, one from Alexandria in space group I-4m2, lies 28 meV per atom below the crystal. That structure has a formation energy of −1.027 eV per atom and 20.5 Å³ per atom, and is listed with 4 atoms in its primitive cell. On its own mesh of k-points, that structure's gap is zero in r²SCAN.", "The relaxed crystal is itself among the listed phases, one built by analogy with a form of LaNiSb₂.", "No lower state came from starting with parallel or opposed spins. The first, coarse run had moments, which died in the relaxation."]}, "run_times": {"relaxation_and_ground_state": ["The learned potential PET-OMat, first guess at the structure, which DFT may not use (8 atoms): 8 s on 4 vCPUs (AMD EPYC).", "r²SCAN single point, 10 runs: from 8 s (8 atoms, 200 k-points, light settings) to 23 s (16 atoms, 98 k-points, spin-polarised, light settings) on 4 vCPUs (Intel Xeon), summing to 2.4 min.", "r²SCAN single point, 2 runs (16 atoms, spin-polarised, light settings): 12 s (100 k-points) and 14 s (108 k-points) on 16 vCPUs (Intel Xeon).", "r²SCAN relaxation, 3 runs (8 atoms): from 10 s (576 k-points, 5 steps) to 16 s (256 k-points, spin-polarised, 6 steps) on 16 vCPUs (Intel Xeon), summing to 39 s.", "r²SCAN single point with band energies (8 atoms, 256 k-points, bands at 148 k-points): 13 s on 4 vCPUs (Intel Xeon).", "Together these used 28 vCPU-minutes."]}}